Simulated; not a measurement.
{"formula": "Mg2OS", "space_group": "Pmmn", "property": "surface energy and band edges", "of": {"face": "(0 0 1)", "termination": "MgS, with O at 2.02 Å beneath it as cut"}, "method": {"name": "r²SCAN on a slab, with HSE06 for the band edges that are marked so", "program": "dft", "known_error": "In our tests on ten faces, ionisation energies were on average 0.4 eV off in HSE06 and 0.8 in r²SCAN, and up to 1.1 and 1.7 too low (MgO), and seven faces' affinities 0.3 and 0.4 eV off on average, and up to 0.9 and 1.2; the surface energy is untested."}, "notes": ["The band edges are the crystal's own, and leave out the face's states in the gap.", "The cut breaks 14.2 Mg–S (2.55 Å) bonds per nm², for the two new faces together.", "The slab is bare and stoichiometric. A learned potential (PET-OMat) chose its cut and starting positions, from which r²SCAN relaxed it, with its middle held. A reconstruction may have been missed.", "The remaining notes are on the crystal's structure and ground state.", "The gap in r²SCAN is typically 20 to 30% too narrow, by our tests."], "structure": {"origin_choice": 2, "cell": {"a": 3.526, "b": 3.994, "c": 7.872}, "sites": [["Mg", "2a", 0.25, 0.25, 0.1596], ["Mg", "2b", 0.25, 0.75, 0.4419], ["O", "2a", 0.25, 0.25, 0.4185], ["S", "2a", 0.25, 0.25, 0.8363]], "relaxed_in": "r²SCAN", "starting_structure": "a calculated one from the Alexandria database", "slab": {"atoms": 24, "thickness_A": 23.6, "surface_cell": {"a": 3.53, "b": 3.99, "gamma": 90.0}}}, "values": {"surface_energy_J_per_m2": 0.66, "ionisation_energy_eV": 5.52, "electron_affinity_eV": 1.58, "ionisation_energy_hse06_eV": 5.87, "electron_affinity_hse06_eV": 1.51, "gap_at_face_eV": 3.4, "empty_surface_states_below_conduction_bottom_eV": 0.54, "tensile_surface_stress_averaged_over_directions_N_per_m": 2.4, "outer_atoms_move_out_from_slab_middle_A": {"S": 0.11, "Mg": -0.05}}, "ground_state": {"method": "r²SCAN", "program": "dft", "energy_above_hull_meV_per_atom": 68, "magnetic_order": "none"}, "run_times": {"this_property": ["The learned potential PET-OMat, first guess at the structure, which DFT may not use (8 atoms): 10 s on 4 vCPUs (AMD EPYC).", "The learned potential PET-OMat, screening and relaxations of candidate slabs, 3 runs (at most 128 atoms): from 41 s (1 face) to 3.0 min (13 faces) on 16 vCPUs (AMD EPYC), summing to 5.1 min.", "r²SCAN relaxation in a fixed cell (16 atoms, 25 k-points, cell with vacuum, 3 steps): 9 s on 4 vCPUs (Intel Xeon 6975P-C).", "r²SCAN single point, 2 runs: 6 s (8 atoms, 144 k-points) and 9 s (16 atoms, 36 k-points, cell with vacuum) on 4 vCPUs (Intel Xeon 6975P-C).", "r²SCAN relaxation in a fixed cell, 5 runs (cell with vacuum): from 7 s (24 atoms, 25 k-points, 2 steps) to 18 s (48 atoms, 10 k-points, 5 steps) on 16 vCPUs (AMD EPYC), summing to 59 s.", "r²SCAN single point, 7 runs: from 7 s (8 atoms, 126 k-points) to 26 s (24 atoms, 36 k-points, cell with vacuum) on 4 vCPUs (AMD EPYC), summing to 1.8 min.", "r²SCAN single point, 3 runs (18 k-points, cell with vacuum): from 10 s (40 atoms) to 17 s (48 atoms) on 16 vCPUs (AMD EPYC), summing to 38 s.", "r²SCAN single point with band energies, 3 runs (cell with vacuum): from 15 s (24 atoms, 36 k-points, bands at 44 k-points) to 39 s (48 atoms, 18 k-points, bands at 26 k-points) on 16 vCPUs (AMD EPYC), summing to 78 s.", "r²SCAN single point with band energies (8 atoms, 64 k-points, bands at 1 k-point): 5 s on 4 vCPUs (AMD EPYC).", "HSE06 single point (8 atoms, 64 k-points): 8 s on 16 vCPUs (AMD EPYC).", "HSE06 single point, 3 runs (cell with vacuum): from 14 s (16 atoms, 16 k-points) to 49 s (32 atoms, 8 k-points) on 16 vCPUs (AMD EPYC), summing to 84 s.", "Together these used 2.7 vCPU-hours.", "These runs were for 3 cuts of its faces together."]}}